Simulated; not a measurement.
{"property": "capture of carriers at a defect's level", "host": "Hf₀.₅Zr₀.₅O₂ in hafnia's polar orthorhombic form, with Hf and Zr in alternate (001) planes", "formula": "HfZrO4", "space_group": "Pc", "defect": "La on a site of Hf next to Sc on a site of Hf", "symbol": "La_Hf–Sc_Hf", "level": "(+1/0)", "series": ["Capture at the levels of La_Hf–Sc_Hf in Hf₀.₅Zr₀.₅O₂ in hafnia's polar orthorhombic form, with Hf and Zr in alternate (001) planes", "Capture at the (+1/0) level of La_Hf in Hf₀.₅Zr₀.₅O₂ in hafnia's polar orthorhombic form, with Hf and Zr in alternate (001) planes, alone and with a neighbouring defect", "Capture at the (+1/0) level of Sc_Hf in Hf₀.₅Zr₀.₅O₂ in hafnia's polar orthorhombic form, with Hf and Zr in alternate (001) planes, alone and with a neighbouring defect"], "method": "Every value is calculated by DFT, and not measured, in our plane-wave PAW DFT code. Each is under its method's name: the screened hybrid HSE06; DD-r²SCAN, which is r²SCAN with a share of 1/ε∞ = 0.205 of unscreened exact exchange; the middle-range hybrid HISS; or plain r²SCAN, whose gap is too narrow. The cell has 144 sites, on r²SCAN's lattice, with one mean-value k-point and smooth cutoffs centred on 510 eV (HSE06 and HISS) and 540 eV (DD-r²SCAN and r²SCAN). Each charge's start came from a search of many sites, shapes and spins in r²SCAN and HSE06, on an earlier build. HSE06 relaxed those starts. To find two states that a downhill path joins, one charge's structure is then given the other charge and relaxed. Each method relaxed both states at those spins, and followed each along the line through the minima, with closed shells kept unpolarised. Lower electronic states were searched for at both minima's structures, and not at the other points. The points take a looser SCF tolerance than the default, which moved a test's energy by under 0.2 meV. Where the carrier leaves its orbital on the defect, the difference of the two curves is extended as a straight line. Levels have Kumagai and Oba's correction (Phys. Rev. B 89, 195205), and count from that method's own band edges. The ions beyond the cell are added, as a second vibration that a point charge displaces, to the relaxation energies, Huang–Rhys factors, light, barriers and cross-sections. Cross-sections follow Alkauskas, Yan and Van de Walle (Phys. Rev. B 90, 075202), on each method's anharmonic curves. All take HSE06's electron–phonon coupling with the bands within 26 meV of the edge, uncorrected for the cell's charge, and a point charge's Sommerfeld factor at HSE06's harmonic mean mass. That analysis is by our own code. There is no spin–orbit coupling, dispersion term, vibrational entropy or narrowing of the gap by vibrations.", "lab_check": {"result": "This kind missed most of the marks that were set before it was compared with measurements. Only its levels passed. The figures are HSE06's, mostly for Si, Ge and GaN, and no gate oxide or silicon nitride was checked.", "levels": "Passed in HSE06 and DD-r²SCAN, and missed in the other two. 55 of 57 were found, and missed by 0.13 eV on average (10% of the gap), and by up to 0.67. DD-r²SCAN's missed by 0.13, HISS's by 0.18 and r²SCAN's by 0.28. Differences within a host missed by 0.14 eV, which is 90% of their mean size, though those over 0.2 eV had the right sign in 93% of pairs. The only three in oxides (Ga₂O₃ and ZnO) were all about 0.4 eV too shallow (34 to 71% of their depth). HSE06's gaps of GaN and AlN are 8% too narrow, and the other hybrids' 5 to 16% too wide. Oxides' gaps may be further off.", "relaxation_energies": "Missed. 20 were too large by 0.17 eV on average (53% of the measured mean), as an offset and not a factor, and the other hybrids' were larger still. In GaN about 0.07 eV of that comes from how the measured ones are defined. Changes within a host were good to 28%, and those over 0.1 eV had the right sign in 96% of pairs. Ten phonon energies were 37% too low, largely as they leave out the ions beyond the cell.", "light": "Missed. All 16 energies were too low, by 0.45 eV on average (17%; DD-r²SCAN's missed by 12% and HISS's by 11%) and by up to 1.3 in ZnO, though changes over 0.2 eV within a host all had the right sign. Ten widths in GaN were within 11% on average, but their order was unreliable.", "cross_sections": "Missed badly. 30 of 44 got a value. The 16 that release under three times their relaxation energy were off by a median factor of 10, and by up to 10⁵. The other 14 were off by a median factor of about 6,000, and by up to 10¹⁰ or more, nearly all too low, as were all 7 at attractive centres.", "barriers": "Missed. The cross-sections' own had a value for only 11, which missed by 0.02 eV on average, or as much as their size. Of the 16 classical barriers on the curves, 8 were under 0.1 eV, and the rest were 0.12 to 2.3 eV. So a high barrier or a small cross-section here doesn't show that the real capture is slow."}, "known_error": "A random sample, of 69 levels of 25 defects, was repeated in HSE06 in a cell about twice as large, at one k-point. In gaps over 2 eV the levels moved by 0.3% of the gap on average, the relaxation energies by 1.5% of their mean and the barriers by 5% of theirs. In narrower gaps those were 1.3%, 7% and 27%, the last mostly in a few cases. Cross-sections typically moved under twofold, but at worst by over 10⁵ (in Ge). By the later, fuller set of those repeats, about one in nine distances between the minima, and one in seven Huang–Rhys factors, moved by 10% or more. Searching 26 crossings in all coordinates changed their barriers by about 20% of their mean, and lowered 5 by over 0.1 eV. In a small cell, VASP's HSE06 repeated 172 sums of the two relaxation energies to 0.3% of their mean in the wider gaps, and to 0.5% in the narrower. In one more it ended in another electronic state, and was 55% higher. A barrier that rests on an extended curve is rough. Searching 61 defects again, with three times the random moves, found a lower state at 7 of their 183 stable charges (4%).", "definitions": "Q is the mass-weighted distance along the straight line from the higher charge's minimum (x = 0) to the lower's (x = 1). A charge's relaxation energy is its energy at the other's structure above its own minimum. Its phonon energy is from the cell's curvature along Q about that minimum, and its Huang–Rhys factor counts the phonons in its relaxation. A barrier on the curves is the least classical energy at which the two states meet, with the carrier at its band's edge. Tunnelling or a crossing off the line can make a real activation energy far lower, and a repulsive centre's field adds to it. Marcus's is (released − λ)²/4λ, for the mean relaxation energy λ, where the two are within twofold. A capture is inverted if it releases more than the final charge's relaxation energy. Light's energies are vertical ones, between the level and that band's edge. They're given where they lie in the gap and both charges keep the carrier on the defect, and don't show that it glows. A width is at half height, for a Gaussian. It takes one vibration along the line for all those in the cell, and so is narrower than they would give wherever soft and stiff ones both take part. A cross-section is for direct capture by many phonons alone, into one final structure, and is the coefficient over √(3kT/m), with the density-of-states mass. It leaves out capture through excited or hydrogen-like states, other vibrations, Auger capture and light, so a real one can be far larger. The carrier is taken to be in its band, though many oxides trap holes by themselves. A host's atom between the sites, with an empty site beside it, has sometimes just swung aside by about 1 Å, with its bonds whole. A small v is a vacancy.", "notes_with_values_in_HSE06_unless_they_name_another_method": ["In this host HSE06 traps a hole with no defect, about 0.35 eV from its band's edge. So a defect binds one only by as much as its level is deeper than that.", "Some of these results are doubtful; see the notes after them."], "band_gap_eV": {"HSE06": 5.62, "DD-r²SCAN": 6.33, "HISS": 6.49, "r²SCAN": 4.47}, "level_above_valence_band_eV": {"HSE06": 0.49, "DD-r²SCAN": 0.88, "HISS": 0.98, "r²SCAN": -0.09}, "distance_between_the_minima_u½Å": {"HSE06": 3.1, "DD-r²SCAN": 3.23, "HISS": 3.36, "r²SCAN": 2.28}, "longest_move_of_an_atom_Å": {"HSE06": 0.15, "DD-r²SCAN": 0.16, "HISS": 0.17, "r²SCAN": 0.1}, "part_of_each_relaxation_energy_from_ions_beyond_the_cell_eV": 0.29, "states": [{"charge": 1, "net_spin_μB": 1, "structure_in_HSE06": "One O lies between the sites, with 1 O at 1.44 Å, 1 Hf at 2.07 Å and 1 Zr at 2.19 Å. One La lies 0.34 Å from a 7-fold site of Hf, with 8 O at 2.31 to 2.82 Å. One Sc lies on a 7-fold site of Hf, with 6 O at 2.01 to 2.32 Å. A 4-fold site of O is empty, 1.15 Å from the O, 4.24 Å from the La and 2.38 Å from the Sc.", "relaxation_is_a_rough_one_from_an_extended_curve_in": "HSE06, DD-r²SCAN and r²SCAN", "relaxation_energy_eV": {"HSE06": 0.98, "DD-r²SCAN": 1.13, "HISS": 1.29, "r²SCAN": 0.68}, "phonon_energy_meV": {"HSE06": 27, "DD-r²SCAN": 27, "HISS": 28, "r²SCAN": 21}, "Huang_Rhys_factor": {"HSE06": 30.0, "DD-r²SCAN": 35.0, "HISS": 40.0, "r²SCAN": 22.0}}, {"charge": 0, "net_spin_μB": 0, "structure_in_HSE06": "One O lies between the sites, with 1 O at 1.44 Å, 1 Hf at 2.06 Å and 1 Zr at 2.19 Å. One La lies 0.32 Å from a 7-fold site of Hf, with 8 O at 2.31 to 2.84 Å. One Sc lies on a 7-fold site of Hf, with 6 O at 2.02 to 2.32 Å. A 4-fold site of O is empty, 1.17 Å from the O, 4.26 Å from the La and 2.38 Å from the Sc.", "relaxation_energy_eV": {"HSE06": 1.26, "DD-r²SCAN": 1.32, "HISS": 1.42, "r²SCAN": 0.86}, "phonon_energy_meV": {"HSE06": 30, "DD-r²SCAN": 30, "HISS": 30, "r²SCAN": 31}, "Huang_Rhys_factor": {"HSE06": 36.0, "DD-r²SCAN": 38.0, "HISS": 41.0, "r²SCAN": 22.0}}], "electron_capture": {"reaction": "La_Hf–Sc_Hf(+1) + e⁻ → La_Hf–Sc_Hf(0)", "centre": "attractive", "energy_released_eV": {"HSE06": 5.13, "DD-r²SCAN": 5.45, "HISS": 5.52, "r²SCAN": 4.55}, "barrier_on_the_curves_eV": {"HSE06": "over 2.5", "DD-r²SCAN": "over 2.5", "HISS": "over 2.5", "r²SCAN": "over 2.5"}, "Marcus's_barrier_eV": {"HSE06": "over 2.5", "DD-r²SCAN": "over 2.5", "HISS": "over 2.5", "r²SCAN": "over 2.5"}, "emitted_light_eV": {"HSE06": 3.87, "DD-r²SCAN": 4.12, "HISS": 4.1, "r²SCAN": 3.7}, "its_width_at_0_K_eV": {"HSE06": 0.54, "DD-r²SCAN": 0.54, "HISS": 0.55, "r²SCAN": 0.51}, "doubts_on_the_cross_section": "In HSE06 the capture releases over three times its relaxation energy, where one vibration gives far too little, and other routes usually take over. An attractive centre often captures much faster through its hydrogen-like states.", "direct_multiphonon_cross_section_at_300_K_cm²": {"HSE06": "under 1e-24", "DD-r²SCAN": "under 1e-24", "HISS": "under 1e-24", "r²SCAN": "under 1e-24"}, "in_HSE06": {"coupling_eV_per_u½Å": 0.0043, "coupling_taken_at": "La_Hf–Sc_Hf(+1)", "Sommerfeld_factor_at_300_K": 9.2}}, "hole_capture": {"reaction": "La_Hf–Sc_Hf(0) + h⁺ → La_Hf–Sc_Hf(+1)", "centre": "neutral", "energy_released_eV": {"HSE06": 0.49, "DD-r²SCAN": 0.88, "HISS": 0.98, "r²SCAN": -0.09}, "barrier_rests_on_an_extended_curve_in": "HSE06, DD-r²SCAN and r²SCAN", "barrier_on_the_curves_eV": {"HSE06": 0.08, "DD-r²SCAN": 0.02, "HISS": 0.02}, "Marcus's_barrier_eV": {"HSE06": 0.09, "DD-r²SCAN": 0.02, "HISS": 0.03, "r²SCAN": 0.24}, "absorbed_light_that_frees_the_carrier_eV": {"HSE06": 1.75, "DD-r²SCAN": 2.21, "HISS": 2.4, "r²SCAN": 0.77}, "doubts_on_the_cross_section": "A value over 1.7e-14 cm² passes what s-wave scattering allows at 300 K, so it only shows that the capture is very fast.", "direct_multiphonon_cross_section_at_300_K_cm²": {"HSE06": 2.5e-15, "DD-r²SCAN": 2.3e-14, "HISS": 1.7e-14, "r²SCAN": 2.7e-18}, "its_range_among_the_hybrids_in_decades": 1.0, "in_HSE06": {"coupling_eV_per_u½Å": 0.035, "coupling_taken_at": "La_Hf–Sc_Hf(+1)", "Sommerfeld_factor_at_300_K": 1.0, "coefficient_at_300_K_cm³_per_s": 1.9e-08, "cross_section_cm²": {"150 K": 1.6e-15, "450 K": 3.3e-15}, "its_activation_energy_near_300_K_eV": 0.02}}, "agreement_between_methods": {"the_level_lies": {"in the gap's lower half": "HSE06, DD-r²SCAN and HISS", "outside the gap": "r²SCAN"}, "the_lower_barrier_on_the_curves_is": {"the hole's": "HSE06, DD-r²SCAN, HISS and r²SCAN"}, "the_electron's_capture_is": {"inverted": "HSE06, DD-r²SCAN, HISS and r²SCAN"}, "the_hole's_capture_is": {"not inverted": "HSE06, DD-r²SCAN, HISS and r²SCAN"}, "range_of_λ_among_the_hybrids_as_percent_of_its_mean": 19}, "atoms_in_HSE06": {"orbital_that_takes_the_carrier": "By Löwdin's projections at x = 0.5 and one k-point, which can make like atoms differ, it has 58% on O13 (mostly p), 13% on O11 (mostly p) and 8% on O10 (mostly p), and 82% on the half of the atoms that is furthest from the defect.", "bonds_and_near_distances_that_change_most_Å_from_+1_to_0": ["O13–Zr3 2.291 → 2.129", "O13–Hf3 2.264 → 2.155", "Hf2–O13 2.156 → 2.048", "Hf2–O5 2.106 → 2.210", "Hf4–O11 2.222 → 2.121", "Zr3–O12 2.196 → 2.293"], "columns": "atom | place at x = 0, in Å from the defect's middle | move to x = 1, in Å | moments at x = 0 and 1, in μB | Bader charges likewise", "nearest_atoms": ["O1 | 0.13 2.16 -0.68 | 0.05 0.01 -0.02 | 0.00 0.00 | -0.72 -0.72", "La1 | 1.27 -2.77 0.61 | 0.01 -0.01 -0.01 | 0.00 0.00 | 2.21 2.20", "Sc1 | -1.30 -0.44 0.75 | -0.03 0.02 0.00 | 0.00 0.00 | 2.17 2.17", "O2 | 0.45 3.50 -0.25 | 0.03 0.00 0.00 | 0.00 0.00 | -0.76 -0.76", "O3 | 0.42 -0.65 -0.27 | -0.01 0.00 0.00 | 0.00 0.00 | -1.36 -1.36", "O4 | -1.98 -2.11 -0.14 | -0.02 0.02 -0.01 | 0.00 0.00 | -1.38 -1.38", "O5 | -2.58 0.69 1.91 | -0.01 0.03 -0.01 | 0.00 0.00 | -1.38 -1.38", "Hf1 | 1.62 1.90 0.73 | 0.01 0.00 0.00 | 0.00 0.00 | 2.76 2.75", "O6 | -0.51 -1.46 2.37 | 0.00 0.01 -0.01 | 0.00 0.00 | -1.38 -1.38", "Zr1 | -1.60 2.13 -2.02 | 0.01 0.00 0.01 | 0.00 0.00 | 2.73 2.73", "O7 | -2.62 0.69 -0.68 | -0.05 0.04 0.00 | 0.00 0.00 | -1.40 -1.40", "O8 | -0.03 -4.14 1.94 | 0.00 0.00 0.00 | 0.00 0.00 | -1.36 -1.37", "O9 | 0.07 1.05 1.88 | 0.00 0.00 0.00 | 0.00 0.00 | -1.39 -1.39", "Zr2 | 1.21 -0.34 -2.06 | 0.00 0.00 0.01 | 0.00 0.00 | 2.69 2.69", "O10 | -2.21 3.15 -0.18 | 0.08 -0.01 0.00 | 0.06 0.00 | -1.34 -1.36", "Hf2 | -3.73 1.91 0.63 | -0.06 0.14 -0.04 | 0.00 0.00 | 2.77 2.78", "Hf3 | -6.52 4.83 0.66 | 0.06 -0.07 -0.04 | 0.00 0.00 | 2.77 2.78", "O11 | -7.20 3.05 -0.10 | -0.11 -0.03 0.01 | 0.12 0.00 | -1.32 -1.38", "O12 | -2.53 5.73 -3.20 | 0.01 0.00 0.01 | 0.00 0.00 | -1.38 -1.38", "O13 | -4.75 3.65 -0.12 | 0.03 0.07 0.00 | 0.72 0.00 | -0.90 -1.38", "Zr3 | -4.12 4.79 -2.00 | -0.02 -0.05 0.10 | 0.00 0.00 | 2.74 2.75", "Hf4 | -9.03 2.02 0.62 | -0.01 0.01 -0.01 | 0.01 0.00 | 2.78 2.78"]}, "curves_in_HSE06": {"columns": "x | Q in u½Å | the cell's energy in eV above its own minimum, of La_Hf–Sc_Hf(+1) | of La_Hf–Sc_Hf(0). Brackets mark a point that the curve leaves out, as one charge's electrons are changing their state there or before it, and a dash one that wasn't obtained.", "points": ["-1.75 | -5.44 | 2.602 | 6.772", "-1.29 | -4.00 | 1.401 | 4.775", "-0.85 | -2.64 | 0.603 | 3.176", "-0.42 | -1.31 | 0.147 | 1.917", "0.00 | 0.00 | 0.000 | 0.970", "0.25 | 0.78 | 0.050 | 0.553", "0.50 | 1.55 | 0.193 | 0.250", "0.75 | 2.33 | 0.404 | 0.063", "1.00 | 3.10 | (0.561) | 0.000", "1.37 | 4.26 | (0.703) | 0.148", "1.75 | 5.42 | – | 0.611", "2.12 | 6.58 | – | 1.413", "2.50 | 7.75 | – | 2.616"]}, "host_crystal": {"primitive_cell_Å": ["0.0000 5.0511 0.0000", "-0.0077 0.0000 5.0781", "5.2654 0.0000 -0.0080"], "supercell_matrix": [[-2, 1, -1], [1, -2, -1], [-1, -2, 1]], "nearest_image_Å": 12.5, "means_over_directions_in_r²SCAN": {"optical_permittivity": 4.88, "static_permittivity": 23.6, "mean_longitudinal_optical_phonon_meV": 83}, "masses_of_one_band_and_valley_in_HSE06": {"electron": {"density_of_states": 1.8, "harmonic_mean": 1.8}, "hole": {"density_of_states": 2.5, "harmonic_mean": 1.7}}}, "notes_on_the_results": {"notes_with_values_in_HSE06_unless_they_name_another_method": ["This La_Hf–Sc_Hf(+1) lies 0.05 eV above the lowest that was found at that charge. The level between the two charges' lowest states is at 0.54 eV from the valence band's edge.", "The search for starts, in HSE06 or r²SCAN, met a state well under its own lowest La_Hf–Sc_Hf(+1), at this charge or another, in which the host had rearranged further or another defect had formed. That state wasn't taken as a start.", "In r²SCAN the level lies outside the gap, so one of the two charges would give up its carrier to a band.", "With no defect, this host traps two holes in HSE06 as an O–O bond, and this level is little deeper than that, if at all. "]}, "run_times": ["HSE06 relaxation and search for lower electronic states in our DFT code, 3 runs (144 atoms): 33 to 55 s each on one H100.", "HSE06 in our DFT code: both charges' relaxations, the points of both curves, and the searches for lower electronic states (144 atoms): 216 s on one H100.", "HSE06 relaxation of the perfect supercell, and band edges in the primitive cell, in our DFT code (144 atoms): 24 s on one H200.", "HSE06 electron–phonon couplings with the band edges in our DFT code (144 atoms): 111 s on one H100.", "DD-r²SCAN in our DFT code: both charges' relaxations, the points of both curves, and the searches for lower electronic states (144 atoms): 278 s on one H100.", "DD-r²SCAN relaxation of the perfect supercell, and band edges in the primitive cell, in our DFT code (144 atoms): 24 s on one H200.", "HISS in our DFT code: both charges' relaxations, the points of both curves, and the searches for lower electronic states (144 atoms): 424 s on one H100.", "HISS relaxation of the perfect supercell, and band edges in the primitive cell, in our DFT code (144 atoms): 34 s on one H200.", "r²SCAN in our DFT code: both charges' relaxations, the points of both curves, and the searches for lower electronic states (144 atoms): 952 s on 32 vCPUs (Intel Xeon 6975P-C).", "r²SCAN relaxation of the perfect supercell, and band edges in the primitive cell, in our DFT code (144 atoms): 17 s on 32 vCPUs (AMD EPYC)."]}